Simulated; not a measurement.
{"formula": "C15H20N2O3", "space_group": "Cc", "property": "relaxed structure and formation energy", "method": {"name": "r²SCAN+rVV10", "program": "dft", "known_error": "On molecular and organic crystals with hydrogen in our tests, none with a Hubbard U, it put 14 formation energies 0.1 eV per atom below their measured enthalpies, and made volumes 5% too small, on average. Its competing phases and elements may have used any of our builds. Put on one zero, their energies agreed within 0.13 meV per atom in nine of ten, but about one magnetic run in fifty ended in another state."}, "notes": ["The hull is built from a list of measured and predicted phases of these elements, in the same method. Most of those were relaxed by a learned potential and then loosely by DFT, which in a few left the potential's cell as it was.", "The formation energy leaves out zero-point energy, which matters with so much hydrogen, and in our tests those of compounds rich in N–H bonds lay 0.06 to 0.19 eV per atom below their measured enthalpies.", "The cohesive energy is relative to free atoms, and not to free molecules.", "An organic compound can lie far above the hull and still keep, since its bonds change only over high barriers.", "The groups are judged by their atoms' distances, and leave out bonds to metals.", "A label such as C1 counts that element's sites, in the structure's order.", "The formation energy is relative to graphite, H₂ molecules, O₂ molecules and N₂ molecules.", "Our list of phases has no other structure of this formula, so none was compared.", "In a crystal of molecules, the gap in r²SCAN+rVV10 was typically 35 to 45% narrower than by G₀W₀ in our tests."], "values": {"formation_energy_eV_per_atom": -0.247, "energy_above_hull_meV_per_atom": 134, "cohesive_energy_eV_per_atom": 4.76, "band_gap_eV": 3.71, "gap_is_direct": true, "least_direct_gap_eV": 3.71, "density_g_per_cm3": 1.35, "volume_Å3_per_atom": 8.5, "magnetic_order": "none", "covalent_groups_of_non_metals_per_formula_unit": {"C7H11N2": 1, "C8H7O2": 1, "H2O": 1}, "dimensions_of_bonding": 0, "is_polar": true, "nearest_neighbours_Å": {"H–O": 0.98, "H–N": 1.06, "C–H": 1.08, "C–O": 1.25, "C–N": 1.34, "C–C": 1.36}, "neighbours": {"C1 and C6": "3 H at 1.09 to 1.10 Å and 1 N at 1.45 to 1.46 Å", "C2 and C12": "1 H at 1.08 Å, 1 N at 1.35 Å and 1 C at 1.36 to 1.37 Å (N–C–C 121°)", "C3, C5, C8, C10, C13 and C15": "1 H at 1.08 to 1.09 Å and 2 C at 1.36 to 1.42 Å (C–C–C 120 to 121°)", "C4 and C14": "3 C at 1.39 to 1.50 Å", "C7": "2 O at 1.25 and 1.27 Å (125° apart) and 1 C at 1.50 Å", "C9": "1 N at 1.34 Å and 2 C at 1.42 Å", "C11": "3 H (2 at 1.09 and 1 at 1.10 Å) and 1 C at 1.50 Å", "H1, H2, H3, H4, H6, H7, H9, H10, H11, H12, H14, H15, H16, H17, H18, H19 and H20": "1 C at 1.08 to 1.10 Å", "H5": "1 O at 0.98 Å, facing 1 O at 1.73 Å (O–H···O 176°)", "H8": "1 N at 1.06 Å, facing 1 O at 1.62 Å (N–H···O 173°)", "H13": "1 O at 0.98 Å, facing 1 O at 1.77 Å (O–H···O 162°)", "O1 and O3": "1 C at 1.25 to 1.27 Å", "O2": "2 H at 0.98 Å (106° apart)", "N1": "1 H at 1.06 Å and 2 C at 1.35 Å (C–N–C 120°)", "N2": "3 C (1 at 1.34, 1 at 1.45 and 1 at 1.46 Å)"}, "lowest_mixture_of_other_formulas": [{"formula": "NH3·H2O", "space_group": "Pbca", "share_of_atoms": 0.35, "formation_energy_eV_per_atom": -0.675}, {"formula": "C", "share_of_atoms": 0.325}, {"formula": "CH4", "space_group": "I-43m", "share_of_atoms": 0.25, "formation_energy_eV_per_atom": -0.258, "structure_is_from": "the Materials Project"}, {"formula": "H2O", "space_group": "R-3", "share_of_atoms": 0.075, "formation_energy_eV_per_atom": -1.067, "structure_is_from": "the Materials Project"}], "energy_above_that_mixture_meV_per_atom": 134}, "structure": {"cell": {"a": 6.545, "b": 12.605, "c": 16.529, "beta": 94.12}, "sites": [["C", "4a", 0, 0.0566, 0], ["C", "4a", 0.0104, 0.374, 0.2728], ["C", "4a", 0.0484, 0.3854, 0.3546], ["C", "4a", 0.0642, 0.3381, 0.9225], ["C", "4a", 0.0972, 0.3406, 0.7775], ["C", "4a", 0.1372, 0.3979, 0.5245], ["C", "4a", 0.1648, 0.3323, 0.007], ["C", "4a", 0.1839, 0.3313, 0.8562], ["C", "4a", 0.2504, 0.4069, 0.3879], ["C", "4a", 0.2674, 0.1368, 0.3293], ["C", "4a", 0.2912, 0.1298, 0.1782], ["C", "4a", 0.3554, 0.4034, 0.2509], ["C", "4a", 0.3537, 0.1469, 0.4081], ["C", "4a", 0.3868, 0.1423, 0.2628], ["C", "4a", 0.4039, 0.4165, 0.3319], ["H", "4a", 0.0618, 0.0687, 0.8522], ["H", "4a", 0.06, -0.0094, 0.9664], ["H", "4a", 0.0265, 0.4632, 0.5235], ["H", "4a", 0.0568, 0.3236, 0.5108], ["H", "4a", 0.0559, 0.1649, 0.5869], ["H", "4a", 0.1034, 0.1248, 0.9978], ["H", "4a", 0.1036, 0.1248, 0.3184], ["H", "4a", 0.1303, 0.3681, 0.1593], ["H", "4a", 0.1265, 0.1449, 0.176], ["H", "4a", 0.1919, 0.3327, 0.7265], ["H", "4a", 0.2114, 0.392, 0.5853], ["H", "4a", 0.2574, 0.1445, 0.4588], ["H", "4a", 0.2953, 0.1556, 0.5934], ["H", "4a", 0.3468, 0.3183, 0.8683], ["H", "4a", 0.312, 0.0488, 0.156], ["H", "4a", 0.3578, 0.1843, 0.1361], ["H", "4a", 0.3596, 0.143, 0.7441], ["H", "4a", 0.4232, 0.1231, 0.8933], ["H", "4a", 0.4702, 0.4062, 0.2068], ["H", "4a", 0.4951, 0.4691, 0.5625], ["O", "4a", 0.0515, 0.3445, 0.0656], ["O", "4a", 0.1752, 0.1529, 0.6252], ["O", "4a", 0.3546, 0.3173, 0.0145], ["N", "4a", 0.1618, 0.3828, 0.2218], ["N", "4a", 0.2939, 0.4169, 0.4679]], "relaxed_in": "r²SCAN+rVV10", "before_relaxation": {"source": "a measured one from the Crystallography Open Database", "space_group": "Cc", "cell": {"a": 6.647, "b": 12.994, "c": 16.782, "beta": 94.54}, "sites": [["C", "4a", 0, 0.0688, 0], ["C", "4a", 0.0165, 0.369, 0.2738], ["C", "4a", 0.0546, 0.378, 0.3542], ["C", "4a", 0.0654, 0.3456, 0.9286], ["C", "4a", 0.0978, 0.3471, 0.7865], ["C", "4a", 0.1407, 0.39, 0.5226], ["C", "4a", 0.1628, 0.339, 0.0128], ["C", "4a", 0.1829, 0.3382, 0.864], ["C", "4a", 0.2527, 0.3987, 0.3881], ["C", "4a", 0.2743, 0.1298, 0.3354], ["C", "4a", 0.2977, 0.1248, 0.1867], ["C", "4a", 0.3537, 0.3989, 0.2536], ["C", "4a", 0.3594, 0.1386, 0.4134], ["C", "4a", 0.3921, 0.1361, 0.2708], ["C", "4a", 0.4025, 0.4097, 0.3333], ["H", "4a", 0.0349, 0.0757, 0.8518], ["H", "4a", 0.0455, 0.0075, 0.975], ["H", "4a", 0.0484, 0.447, 0.5195], ["H", "4a", 0.0687, 0.3276, 0.5088], ["H", "4a", 0.0716, 0.1634, 0.5982], ["H", "4a", 0.0888, 0.1248, 0.99], ["H", "4a", 0.136, 0.1194, 0.3262], ["H", "4a", 0.1356, 0.3694, 0.1744], ["H", "4a", 0.1544, 0.1344, 0.1863], ["H", "4a", 0.1795, 0.3418, 0.7441], ["H", "4a", 0.2031, 0.3846, 0.5759], ["H", "4a", 0.2777, 0.134, 0.4557], ["H", "4a", 0.2776, 0.1504, 0.5926], ["H", "4a", 0.3211, 0.327, 0.8731], ["H", "4a", 0.3253, 0.0573, 0.1671], ["H", "4a", 0.3531, 0.1755, 0.1531], ["H", "4a", 0.3855, 0.1443, 0.7528], ["H", "4a", 0.4498, 0.1294, 0.8873], ["H", "4a", 0.4545, 0.4056, 0.2185], ["H", "4a", 0.4999, 0.4422, 0.5565], ["O", "4a", 0.0509, 0.3535, 0.0691], ["O", "4a", 0.1754, 0.1509, 0.6282], ["O", "4a", 0.3465, 0.3209, 0.0218], ["N", "4a", 0.164, 0.3788, 0.2239], ["N", "4a", 0.2954, 0.4064, 0.467]]}}, "measured": ["Measured at 150 K: a = 6.647 Å, b = 12.994 Å, c = 16.782 Å and β = 94.54° (Mukherjee and Desiraju, Crystal Growth & Design, 2014; COD 4510110). The relaxed volume is 5.9% smaller. In the measured cell, the relaxed fractional coordinates put every atom but H within 0.17 Å of its measured place, and every H within 0.39 Å. A measured place of H is often rough, above all where it was found with X-rays, which hardly see H and put it too near the atom that it is bonded to."], "notes_on_the_results": {"notes": ["DFT reaches this structure both by itself and after a learned potential has taken the relaxation's first steps. No distortion of lower symmetry was looked for, except any that an order of spins or orbitals brings, so the crystal may be unstable against one.", "Its volume ends 6% smaller than in the measured structure from which it began. The calculation leaves out thermal and zero-point expansion.", "The strongest bonds, judged by their lengths, form separate C₇H₁₁N₂, C₈H₇O₂ and H₂O groups, and the shortest contact between those is H–O at 1.62 Å. Between atoms other than H it is O–N at 2.67 Å.", "No moments survive from a start with parallel spins.", "The band gap is direct, at Γ. The conduction bands are as low at the zone-boundary point k = (0, 1, 0), to within 0.01 eV. Here k is in the reciprocal axes of the conventional cell."]}, "run_times": {"relaxation_and_ground_state": ["The learned potential PET-MAD, first guess at the structure, which DFT may not use (80 atoms): 1.7 min on 4 vCPUs (AMD EPYC).", "r²SCAN+rVV10 single point, 2 runs (80 atoms, spin-polarised): 18 s (12 k-points) and 18 s (16 k-points) on 16 vCPUs.", "r²SCAN+rVV10 relaxation, 3 runs (80 atoms): from 59 s to 68 s (both of those: 12 k-points, 13 steps) on 16 vCPUs (Intel Xeon), summing to 3.2 min.", "r²SCAN+rVV10 single point with band energies, 2 runs (80 atoms, 16 k-points): 15 s (bands at 14 k-points) and 20 s (bands at 39 k-points) on 16 vCPUs (AMD EPYC).", "Together these used 77 vCPU-minutes."]}}